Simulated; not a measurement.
{"formula": "Mg3RhIn3Ge2", "space_group": "P-62m", "property": "orbital make-up of the electronic states", "method": {"name": "r²SCAN, with Löwdin's projections of the states", "program": "our DFT code", "known_error": "In our tests on 61 crystals, our DFT code and VASP agreed within 0.05 eV on a centre and 1 point on a share nine times in ten, but another choice of orbitals often changes a share by 10 to 60% of itself, and typically moves a centre by 0.1 eV, or by 0.3 for an early metal's d and 0.7 for a metal's p."}, "notes": ["Our DFT code projects the states on free atoms' orbitals, made orthogonal by Löwdin's method, and our own script averages over energy, so counts and shares are approximate.", "A shell's centre is the mean energy of the middle 80% of its filled states, over all its element's atoms, and its marks are the means around their 10% and 90% points. Its count includes its share of the bonds, so a formally empty shell has one too.", "Energies are from the Fermi level, and states are counted down to −12 eV, or −17 for In 5s, In 5p, Ge 4s and Ge 4p. A shell may have gaps between its marks, so its centre is a mean and needn't be a level. Weight in a distant band can pull a mark far out, and the centre too.", "Densities of states are of both spins, and are converged to about 5%, except beside narrow peaks and in dips. Those at the Fermi level are averaged over about 0.1 eV, so beside a steep edge they take in its tail.", "The rest of the states lies in shells that aren't named, such as most elements' outer s, or in no orbital, as between the atoms. Most metals' empty p shells aren't projected on, so their neighbours' counts and shares take in part of that weight.", "These states are calculated without spin–orbit coupling, which would split In 5p."], "structure": {"cell": {"a": 7.324, "c": 3.923}, "sites": [["Mg", "3f", 0.3838, 0, 0], ["Rh", "1a", 0, 0, 0], ["In", "3g", 0.7439, 0, 0.5], ["Ge", "2d", "1/3", "2/3", 0.5]], "relaxed_in": "r²SCAN", "starting_structure": "a calculated one from the Alexandria database"}, "values": {"filled_shells": {"Rh 4d": {"electrons_per_atom": 8.6, "centre_eV": -2.35, "lower_mark_eV": -3.8, "upper_mark_eV": -1.2}, "In 5s": {"electrons_per_atom": 1.2, "centre_eV": -5.92, "lower_mark_eV": -9.5, "upper_mark_eV": -1.7}, "In 5p": {"electrons_per_atom": 2.3, "centre_eV": -3.61, "lower_mark_eV": -8.5, "upper_mark_eV": -0.7}, "Ge 4s": {"electrons_per_atom": 1.5, "centre_eV": -8.38, "lower_mark_eV": -10.3, "upper_mark_eV": -3.4}, "Ge 4p": {"electrons_per_atom": 3.5, "centre_eV": -2.71, "lower_mark_eV": -6.2, "upper_mark_eV": -0.5}}, "states_at_the_fermi_level_per_eV_per_atom": 0.3, "mean_states_per_eV_per_atom_in_ranges_from_the_fermi_level": {"−1.5 to 0 eV": 0.44, "−0.3 to 0 eV": 0.48, "0 to 0.3 eV": 0.23, "0 to 1.5 eV": 0.28}, "shares_at_the_fermi_level_percent": {"Ge 4p": 44, "In 5p": 27, "Rh 4d": 8, "In 5s": 6, "Ge 4s": 1, "the rest": 12}, "states_at_the_fermi_level_per_eV_per_atom_of_its_element": {"Rh 4d": 0.23, "In 5s": 0.054, "In 5p": 0.25, "Ge 4s": 0.019, "Ge 4p": 0.6}}, "ground_state": {"method": "r²SCAN", "program": "our DFT code", "energy_above_hull_meV_per_atom": 102, "magnetic_order": "none"}, "notes_on_the_results": {"notes": ["Within 1.5 eV of the Fermi level the density of states, per eV and atom and averaged over about 0.1 eV, is highest (0.63) at −1.45 eV. Within 1.5 eV of the Fermi level it is lowest (0.13) at +0.65 eV."]}, "run_times": {"this_property": ["Our DFT code, r²SCAN single point with density of states (9 atoms, 324 k-points, 2,057-point k-mesh for the density of states): 19 s on 16 vCPUs (AMD EPYC)."]}}